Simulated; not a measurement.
{"formula": "SiO2", "space_group": "R-3", "property": "infrared spectrum", "method": {"name": "r²SCAN, from the harmonic vibrations at Γ and the Born charges", "program": "dft", "known_error": "In our tests of r²SCAN on 200 measured infrared and Raman lines of 41 crystals, half of the frequencies were within 1.6% and nine in ten within 7%, soft ones worst, but no intensity was compared with a measurement."}, "notes": ["By symmetry, the optical modes are 9Ag + 9Eg, seen in Raman spectra alone; and 8Au + 8Eu, seen in infrared spectra alone.", "Only a few kinds of bond are examined in naming a mode's motion, so it may also stretch others.", "The lines are at their harmonic, transverse frequencies. Stability away from Γ wasn't calculated. Intensities are areas, averaged over directions and for a mole of the formula as it's written. A relative one has the largest as 100, and is null where symmetry forbids the line. Brackets give the direction of the field that is absorbed. Only the main shares of the kinetic energy are given.", "The remaining notes are on the crystal's structure and ground state.", "The gap in r²SCAN is typically 20 to 30% too narrow, by our tests."], "caution": "The crystal's structure or ground state is in some doubt; see the notes after the results.", "structure": {"cell": {"a": 12.51, "c": 7.118}, "sites": [["Si", "18f", 0.0186, 0.2512, 0.036], ["O", "18f", 0.022, 0.7268, 0.7597], ["O", "18f", 0.0946, 0.8673, 0.0637]], "relaxed_in": "r²SCAN", "starting_structure": "a calculated one from the Materials Project"}, "values": {"infrared_active_lines": 16, "strongest_line_cm-1": 1084, "its_intensity_km_per_mol": 1240, "total_intensity_km_per_mol": 2389, "highest_polar_longitudinal_frequency_cm-1": 1236, "lines": [{"frequency_cm-1": 59, "symmetry": "Eg", "relative_intensity": null, "raman_active": true, "kinetic_energy": "O 73%, Si 27%"}, {"frequency_cm-1": 83, "symmetry": "Ag", "relative_intensity": null, "raman_active": true, "kinetic_energy": "O 79%, Si 21%"}, {"frequency_cm-1": 113, "symmetry": "Eg", "relative_intensity": null, "raman_active": true, "kinetic_energy": "O 91%"}, {"frequency_cm-1": 131, "symmetry": "Au (∥ c)", "relative_intensity": 0, "raman_active": false, "kinetic_energy": "O 98%"}, {"frequency_cm-1": 196, "symmetry": "Ag", "relative_intensity": null, "raman_active": true, "kinetic_energy": "O 72%, Si 28%"}, {"frequency_cm-1": 242, "symmetry": "Eu (⊥ c)", "relative_intensity": 0, "raman_active": false, "kinetic_energy": "O 92%"}, {"frequency_cm-1": 264, "symmetry": "Ag", "relative_intensity": null, "raman_active": true, "kinetic_energy": "Si 70%, O 30%"}, {"frequency_cm-1": 272, "symmetry": "Au (∥ c)", "relative_intensity": 0, "raman_active": false, "kinetic_energy": "O 86%"}, {"frequency_cm-1": 296, "symmetry": "Eu (⊥ c)", "relative_intensity": 0, "raman_active": false, "kinetic_energy": "O 82%, Si 18%"}, {"frequency_cm-1": 339, "symmetry": "Eg", "relative_intensity": null, "raman_active": true, "kinetic_energy": "O 82%, Si 18%"}, {"frequency_cm-1": 356, "symmetry": "Ag", "relative_intensity": null, "raman_active": true, "kinetic_energy": "O 79%, Si 21%"}, {"frequency_cm-1": 362, "symmetry": "Eu (⊥ c)", "relative_intensity": 2, "raman_active": false, "kinetic_energy": "O 95%"}, {"frequency_cm-1": 365, "symmetry": "Eg", "relative_intensity": null, "raman_active": true, "kinetic_energy": "O 54%, Si 46%"}, {"frequency_cm-1": 367, "symmetry": "Au (∥ c)", "relative_intensity": 0, "raman_active": false, "kinetic_energy": "O 98%"}, {"frequency_cm-1": 424, "symmetry": "Ag", "relative_intensity": null, "raman_active": true, "kinetic_energy": "O 84%, Si 16%"}, {"frequency_cm-1": 440, "symmetry": "Eu (⊥ c)", "relative_intensity": 24, "raman_active": false, "kinetic_energy": "O 65%, Si 35%"}, {"frequency_cm-1": 449, "symmetry": "Au (∥ c)", "relative_intensity": 8, "raman_active": false, "kinetic_energy": "O 56%, Si 44%"}, {"frequency_cm-1": 470, "symmetry": "Ag", "relative_intensity": null, "raman_active": true, "kinetic_energy": "O 88%"}, {"frequency_cm-1": 472, "symmetry": "Eg", "relative_intensity": null, "raman_active": true, "kinetic_energy": "O 95%"}, {"frequency_cm-1": 589, "symmetry": "Au (∥ c)", "relative_intensity": 2, "raman_active": false, "kinetic_energy": "Si 63%, O 37%"}, {"frequency_cm-1": 616, "symmetry": "Eu (⊥ c)", "relative_intensity": 2, "raman_active": false, "kinetic_energy": "Si 55%, O 45%"}, {"frequency_cm-1": 693, "symmetry": "Eg", "relative_intensity": null, "raman_active": true, "kinetic_energy": "Si 76%, O 24%"}, {"frequency_cm-1": 791, "symmetry": "Eu (⊥ c)", "relative_intensity": 3, "raman_active": false, "kinetic_energy": "Si 89%"}, {"frequency_cm-1": 798, "symmetry": "Ag", "relative_intensity": null, "raman_active": true, "kinetic_energy": "Si 85%"}, {"frequency_cm-1": 805, "symmetry": "Au (∥ c)", "relative_intensity": 5, "raman_active": false, "kinetic_energy": "Si 85%", "motion": "stretches Si–O"}, {"frequency_cm-1": 818, "symmetry": "Eg", "relative_intensity": null, "raman_active": true, "kinetic_energy": "Si 81%, O 19%", "motion": "stretches Si–O"}, {"frequency_cm-1": 1076, "symmetry": "Ag", "relative_intensity": null, "raman_active": true, "kinetic_energy": "O 76%, Si 24%", "motion": "stretches Si–O"}, {"frequency_cm-1": 1084, "symmetry": "Eu (⊥ c)", "relative_intensity": 100, "raman_active": false, "kinetic_energy": "O 76%, Si 24%", "motion": "stretches Si–O"}, {"frequency_cm-1": 1092, "symmetry": "Eg", "relative_intensity": null, "raman_active": true, "kinetic_energy": "O 77%, Si 23%", "motion": "stretches Si–O"}, {"frequency_cm-1": 1101, "symmetry": "Au (∥ c)", "relative_intensity": 43, "raman_active": false, "kinetic_energy": "O 77%, Si 23%", "motion": "stretches Si–O"}, {"frequency_cm-1": 1103, "symmetry": "Ag", "relative_intensity": null, "raman_active": true, "kinetic_energy": "O 77%, Si 23%", "motion": "stretches Si–O"}, {"frequency_cm-1": 1193, "symmetry": "Eg", "relative_intensity": null, "raman_active": true, "kinetic_energy": "O 84%, Si 16%", "motion": "stretches Si–O"}, {"frequency_cm-1": 1195, "symmetry": "Au (∥ c)", "relative_intensity": 1, "raman_active": false, "kinetic_energy": "O 80%, Si 20%", "motion": "stretches Si–O"}, {"frequency_cm-1": 1208, "symmetry": "Eu (⊥ c)", "relative_intensity": 1, "raman_active": false, "kinetic_energy": "O 81%, Si 19%", "motion": "stretches Si–O"}]}, "ground_state": {"method": "r²SCAN", "program": "dft", "energy_above_hull_meV_per_atom": 16, "magnetic_order": "none"}, "notes_on_the_results": {"notes": ["The Born charges, as means over directions and each element's atoms, are 3.27 for Si and −1.63 for O. A line's dipole needn't follow from the mean Born charges, since their principal values run from −2.88 to −0.93 for O.", "The remaining notes are on the crystal's structure and ground state.", "The crystal lies 16 meV per atom above another structure of this formula, a measured one (COD 9005017) in space group P3_221."]}, "run_times": {"this_property": ["r²SCAN DFPT Γ-point phonons, permittivity and Born charges with their ground state (18 atoms, 28 k-points, further k-points of its own for the field's response): 46 s on 16 vCPUs (AMD EPYC)."]}}